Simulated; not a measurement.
{"formula": "LiTlUTe3", "space_group": "Cmcm", "property": "effective masses", "method": {"name": "r²SCAN+rVV10 without spin–orbit coupling or phonons, as the bare bands' conductivity masses, averaged over each edge's carriers at 300 K", "program": "The DFT code and BoltzTraP2 26.3.1"}, "notes": ["A carrier's mass is the harmonic mean over directions.", "The distance to the next band is the least at one k-point, among the states within 0.1 eV of the edge.", "The masses are averaged over magnetic domains.", "The moments are held in their order, which a real crystal may have lost at 300 K. Another order, even of nearly the same energy, can halve or double a heavy mass.", "In reality an actinide's 5f bands are much changed by spin–orbit coupling and by correlation, which are left out, so the figures for any edge that is made of them are only a rough guide.", "The remaining notes are on the crystal's structure and ground state.", "A partly filled 5f shell has several states in r²SCAN, and a calculation can end in one that is up to 0.1 eV per atom above the lowest, with another gap and another ranking of the magnetic orders.", "The ground state's moments on uranium are the spins alone, without the orbital moments that spin–orbit coupling brings. The real moments on uranium, and their order, may be quite different, or they may vanish.", "With moments on an open 5f shell, the gap in r²SCAN+rVV10 was typically one to two thirds of HSE06's in our tests, both without spin–orbit coupling, which may narrow them.", "With spin–orbit coupling a gap in r²SCAN+rVV10 is usually too narrow, so it needn't be nearer the real one than the gap without.", "r²SCAN+rVV10 can choose the wrong magnetic order, or give one to a crystal that really has none."], "caution": "Some of these results are doubtful; see the notes after them.", "values": {"electron_mass_mₑ": 5.1, "electron_masses_by_direction_mₑ": {"along c": 3.2, "along a": 5.9, "along b": 10}, "electron_density_of_states_mass_mₑ": 8.0, "effective_density_of_conduction_states_at_300_K_per_cm3": 5.6e+20, "distance_to_the_next_conduction_band_of_its_spin_eV": 0.0, "hole_mass_mₑ": 1.9, "hole_masses_by_direction_mₑ": {"along a": 1.4, "along c": 2.2, "along b": 2.4}, "hole_density_of_states_mass_mₑ": 2.4, "effective_density_of_valence_states_at_300_K_per_cm3": 9.4e+19, "distance_to_the_next_valence_band_of_its_spin_eV": 0.0}, "structure": {"cell": {"a": 4.503, "b": 14.655, "c": 11.644}, "sites": [["Li", "4c", 0, 0.4631, 0.25], ["Tl", "4c", 0, 0.7462, 0.25], ["U", "4a", 0, 0, 0], ["Te", "4c", 0, 0.0698, 0.25], ["Te", "8f", 0, 0.3637, 0.0516]], "relaxed_in": "r²SCAN+rVV10", "starting_structure": "a calculated one from the Open Quantum Materials Database"}, "ground_state": {"method": "r²SCAN+rVV10", "program": "dft", "energy_above_hull_meV_per_atom": 32, "magnetic_order": "antiferromagnetic"}, "notes_on_the_results": {"notes": ["The gap of these bands, 0.61 eV, is well under HSE06's, 1.59, so their edges may be other states than the real ones, or have other shapes.", "The magnetic cell is twice as large as the crystal's primitive cell. That folds the bands, so the next band can be the same one, brought from another wavevector.", "The remaining notes are on the crystal's structure and ground state.", "In its magnetic order, a distortion shifts atoms by up to 0.01 Å, which is averaged out in the structure that is given.", "The ground state's band edges weren't searched for again with spin–orbit coupling, so its gap with that may be too wide."], "on_the_method": {"known_error": "We have no test on magnets or on bands as narrow as its electrons', whose masses depend strongly on the functional, and whose real carriers often hop as small polarons."}}, "run_times": {"this_property": ["r²SCAN+rVV10 single point with band energies, 6 runs (24 atoms, 144 k-points, spin-polarised): from 4.4 min (bands at 252 k-points) to 8.3 min (bands at 320 k-points) on 16 vCPUs, summing to 38 min.", "BoltzTraP2, band interpolation and Boltzmann transport (24 atoms, 18 bands, 575 irreducible k-points): 20 s on 4 vCPUs (AMD EPYC).", "Together these used 10 vCPU-hours."]}}